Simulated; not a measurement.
{"formula": "Fe10O9F11", "space_group": "Pm", "property": "band gap", "method": {"name": "HSE06, without phonons or spin–orbit coupling", "program": "dft", "known_error": "In our tests on 44 magnetic insulators of 3d metals, HSE06 missed the measured gap, mostly an edge of absorption, by 0.7 eV on average, and was usually too wide."}, "notes": ["The least direct gap is taken within one spin.", "Coordinates of k are in the reciprocal axes of the conventional cell.", "The remaining notes are on the crystal's structure and ground state.", "r²SCAN+U can choose the wrong magnetic order, or give one to a crystal that really has none."], "values": {"band_gap_eV": 1.7, "gap_type": "indirect", "valence_top_at": "zone-boundary point k = (0.5, 0.5, −0.5)", "conduction_bottom_at": "zone-boundary point k = (0, 0.5, 0)", "least_direct_gap_eV": 1.75, "least_direct_gap_at": "zone-boundary point k = (0, 0.5, 0)", "sizes_of_the_largest_moments_within_atomic_spheres_μB": {"Fe": 3.95, "O": 0.33}}, "structure": {"cell": {"a": 4.676, "b": 15.258, "c": 4.686, "beta": 91.66}, "sites": [["Fe", "1a", 0, 0, 0], ["Fe", "1b", 0.4441, 0.5, 0.493], ["Fe", "2c", 0.0352, 0.4016, 0.9948], ["Fe", "2c", 0.4537, 0.2985, 0.5113], ["Fe", "2c", 0.5043, 0.0927, 0.4966], ["Fe", "2c", 0.9591, 0.2073, 0.942], ["O", "1a", 0.301, 0, 0.2968], ["O", "1a", 0.701, 0, 0.6933], ["O", "1b", 0.1878, 0.5, 0.7972], ["O", "2c", 0.176, 0.3018, 0.7917], ["O", "2c", 0.299, 0.3987, 0.3008], ["O", "2c", 0.6695, 0.2015, 0.6667], ["F", "1b", 0.7963, 0.5, 0.1951], ["F", "2c", 0.1874, 0.1096, 0.7821], ["F", "2c", 0.2681, 0.201, 0.2768], ["F", "2c", 0.687, 0.4012, 0.699], ["F", "2c", 0.7824, 0.3029, 0.1828], ["F", "2c", 0.7839, 0.1115, 0.1801]], "relaxed_in": "r²SCAN+U (U = 2.5 eV on Fe)", "starting_structure": "a calculated one from the Materials Project"}, "ground_state": {"method": "r²SCAN+U", "program": "dft", "energy_above_hull_meV_per_atom": 25, "band_gap_eV": 1.19, "magnetic_order": "ferrimagnetic"}, "notes_on_the_results": {"notes": ["Both edges belong to the majority spin."]}, "run_times": {"this_property": ["HSE06 single point with band energies (30 atoms, 24 k-points, bands at 4 k-points, spin-polarised): 2.0 min on 16 vCPUs (Intel Xeon)."]}}